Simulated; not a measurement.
{"formula": "AgCu2GaSe4", "space_group": "Pmn2_1", "property": "band gap", "method": {"name": "HSE06, without phonons or spin–orbit coupling", "program": "dft", "known_error": "In our tests HSE06 closed several narrow gaps, of up to 0.3 eV, and an optical one of 0.75 eV. A zero can also be false where the real crystal has a lower symmetry."}, "notes": ["The calculation keeps the crystal's symmetry, so it could miss a gap that needs orbitals or charges to order, or atoms to pair."], "structure": {"cell": {"a": 8.006, "b": 6.716, "c": 6.65}, "sites": [["Ag", "2a", 0, 0.1599, 0], ["Cu", "4b", 0.2485, 0.664, 0.0094], ["Ga", "2a", 0, 0.8278, 0.5114], ["Se", "2a", 0, 0.1754, 0.613], ["Se", "2a", 0, 0.8041, 0.1469], ["Se", "4b", 0.2401, 0.6603, 0.6522]], "relaxed_in": "r²SCAN", "starting_structure": "a calculated one from the Alexandria database"}, "values": {"band_gap_eV": 0.0}, "ground_state": {"method": "r²SCAN", "program": "dft", "energy_above_hull_meV_per_atom": 44, "band_gap_eV": 0.0, "magnetic_order": "none"}, "run_times": {"this_property": ["HSE06 single point with band energies (16 atoms, 54 k-points, bands at 13 k-points): 2.7 min on 16 vCPUs (Intel Xeon).", "HSE06 single point (16 atoms, 54 k-points): 1.7 min on 16 vCPUs (Intel Xeon).", "Together these used 71 vCPU-minutes."]}}